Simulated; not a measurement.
{"formula": "Ni31Si12", "space_group": "P321", "property": "relaxed structure and ground state", "method": {"name": "PBE+D3", "program": "dft", "in_general": "The crystal is relaxed with density functional theory in a plane-wave PAW code, using PBE+D3, with spin. That is PBE, a GGA functional, with the D3(BJ) correction for dispersion forces. DFT starts from a learned potential's guess (PET-MAD or PET-OMat) where that lies near the starting structure, and from the starting structure too where the guess goes far. A few collinear magnetic orders are tried wherever a moment survives, and the relaxation keeps the starting symmetry unless such an order lowers it. All this is at 0 K, for perfectly ordered crystals, without zero-point energy, spin–orbit coupling or a Hubbard U."}, "structure": {"cell": {"a": 6.597, "c": 12.139}, "sites": [["Ni", "1a", 0, 0, 0], ["Ni", "2c", 0, 0, 0.4026], ["Ni", "2d", "1/3", "2/3", 0.0662], ["Ni", "2d", "1/3", "2/3", 0.5725], ["Ni", "6g", 0.0344, 0.358, 0.1949], ["Ni", "6g", 0.0374, 0.7024, 0.6977], ["Ni", "6g", 0.0602, 0.692, 0.9034], ["Ni", "6g", 0.0771, 0.4105, 0.4044], ["Si", "2c", 0, 0, 0.2063], ["Si", "2d", "1/3", "2/3", 0.2742], ["Si", "2d", "1/3", "2/3", 0.7761], ["Si", "3e", 0.3507, 0, 0], ["Si", "3f", 0.6818, 0, 0.5]], "relaxed_in": "PBE+D3", "starting_structure": "a measured one from the Crystallography Open Database", "before_relaxation": {"space_group": "P321", "cell": {"a": 6.671, "c": 12.288}, "sites": [["Ni", "1a", 0, 0, 0], ["Ni", "2c", 0, 0, 0.4049], ["Ni", "2d", "1/3", "2/3", 0.0667], ["Ni", "2d", "1/3", "2/3", 0.5717], ["Ni", "6g", 0.034, 0.358, 0.1935], ["Ni", "6g", 0.038, 0.702, 0.6983], ["Ni", "6g", 0.064, 0.691, 0.9046], ["Ni", "6g", 0.079, 0.413, 0.4036], ["Si", "2c", 0, 0, 0.213], ["Si", "2d", "1/3", "2/3", 0.274], ["Si", "2d", "1/3", "2/3", 0.775], ["Si", "3e", 0.349, 0, 0], ["Si", "3f", 0.682, 0, 0.5]]}}, "values": {"volume_Å3_per_atom": 10.64, "density_g_per_cm3": 7.83, "formation_energy_eV_per_atom": -0.556, "band_gap_eV": 0.0, "magnetic_order": "none"}, "measured": ["Measured at an unlisted temperature: a = 6.671 Å and c = 12.288 Å (Frank and Schubert, Acta Crystallographica B 27, 916, 1971; COD 2106046). The relaxed volume is 3.4% smaller. In the measured cell, the relaxed fractional coordinates put every atom within 0.09 Å of its measured place."], "notes_on_the_results": {"notes": ["Relaxed Ni₃₁Si₁₂: space group P321, 43 atoms in the primitive cell, 10.64 Å³ per atom, 7.83 g/cm³", "Neighbours: Ni1 has 5 Si (3 at 2.31 and 2 at 2.50 Å) and 6 Ni at 2.54 Å. Ni2 has 7 Ni (1 at 2.37, 3 at 2.43 and 3 at 2.49 Å) and 4 Si (1 at 2.38 and 3 at 2.41 Å). Ni3 has 4 Si (3 at 2.29 and 1 at 2.52 Å) and 9 Ni (3 at 2.52, 3 at 2.54 and 3 at 2.74 Å). Ni4 has 4 Si (3 at 2.42 and 1 at 2.47 Å) and 9 Ni (3 at 2.51, 3 at 2.58 and 3 at 2.65 Å). Ni5 has 4 Si at 2.22 to 2.38 Å and 8 Ni at 2.44 to 2.67 Å [anticuboctahedron]. Ni6 has 4 Si at 2.29 to 2.46 Å and 9 Ni at 2.43 to 2.76 Å. Ni7 has 5 Si at 2.30 to 2.84 Å and 8 Ni at 2.44 to 2.74 Å. Ni8 has 3 Si (1 at 2.28, 1 at 2.31 and 1 at 2.39 Å) and 8 Ni at 2.48 to 2.76 Å. Si1 has 11 Ni at 2.26 to 2.62 Å. Si2 has 10 Ni at 2.22 to 2.52 Å. Si3 and Si5 have 10 Ni at 2.28 to 2.47 Å. Si4 has 11 Ni (9 at 2.29 to 2.39 and 2 at 2.84 Å). The shortest Si–Si distance is 3.41 Å.", "Formation energy: −0.556 eV per atom, from ferromagnetic fcc Ni (space group Fm-3m) and Si (space group Fd-3m).", "Magnetism: no moments. No lower state came from starting with parallel spins.", "Band gap (PBE+D3): none, so it is a metal. The density of states at the Fermi level, averaged over about 0.1 eV, is 0.60 per eV per atom."]}, "run_times": {"this_calculation": ["The learned potential PET-OMat, first guess at the structure, which DFT may not use (43 atoms): 7 s on 4 vCPUs (AMD EPYC).", "PBE+D3 single point, 2 runs (43 atoms): 32 s (81 k-points, light settings) and 93 s (36 k-points, spin-polarised) on 4 vCPUs (Intel Xeon).", "PBE+D3 single point, 3 runs (43 atoms): from 36 s (81 k-points, spin-polarised, light settings) to 59 s (243 k-points) on 16 vCPUs, summing to 2.3 min.", "PBE+D3 relaxation (43 atoms, 108 k-points, 6 steps): 2.5 min on 16 vCPUs (Intel Xeon).", "PBE+D3 single point with band energies (43 atoms, 144 k-points, bands at 69 k-points): 70 s on 16 vCPUs (AMD EPYC).", "s-dftd3, D3 dispersion energies at several volumes (43 atoms): 1 s on 4 vCPUs (AMD EPYC).", "Together these used 1.7 vCPU-hours."]}}